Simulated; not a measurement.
{"material": "Fm-3m Cu(111) on P6₃/mcm Sc₅Ge₃(0001)", "family": "joints between two conductors", "design": {"substrate": "Sc5Ge3", "film": "Cu", "fit": 1}, "method": "One abrupt interface between two stoichiometric slabs in vacuum, at 0 K, with the film strained to the substrate. Each crystal was relaxed beforehand in r²SCAN+rVV10 in VASP. The learned potential PET-MAD ranked its faces and endings, and with D3 chose the arrangement, and but for a ferromagnet set the film's thinning and inner displacements and each slab's far face, which DFT holds as they are. r²SCAN+rVV10 in our DFT code (PAW, 480 eV, dipole correction) relaxed up to 6 Å on each side of the interface, and the same atoms of each slab alone, for up to three pairs of endings. The values are those of the pair with the highest work of separation less what its two cuts cost in the potential.", "check_against_measurements": {"summary": "The works were compared with published values for 30 pairs. The 6 pairs of solid elements, whose values rest on estimated surface energies, were 0.27 J/m² off (root mean square), but the 24 of a metal on a carbide, nitride or boride, mostly measured as liquid drops and then raised by 28% (the median by which the solid metals' calculated surface energies exceed their liquids' measured surface tensions), were 1.3 J/m² too high on average, and their differences hardly beat predicting none (1.15 against 1.26 J/m²). The work functions of 41 faces, nearly all of elements, were 0.31 eV off, and 0.11 eV too low on average. Works between other compounds, and the distance, are unchecked. About a fifth of the library was added after this comparison: most of its magnets, ordered alloys and semimetals, every crystal of over 24 atoms, and those with Pr, Nd or a noble gas.", "properties": {"work of separation": {"bar": "missed, with an error in a change of 1.18 J/m², against a bar of 0.45 and 1.44 for predicting no change", "least_change_taken_as_resolved": "1.45 J/m²"}, "contact potential": {"bar": "missed, with an error in a change of 0.41 eV, against a bar of 0.30 and 0.82 for predicting no change", "least_change_taken_as_resolved": "0.45 eV"}}}, "warnings": ["Nothing tests whether the two crystals would react, or whether this interface could be grown. Other faces, endings or oxygen contents can give very different values."], "caution": "Some of these results are doubtful; see the notes after them.", "substrate": {"formula": "Sc5Ge3", "space_group": "P6_3/mcm", "lattice_lengths_A": [7.926, 7.926, 5.889], "face": "(0001)", "cells_in_the_ending": 1, "outer_planes_before_relaxing": "Sc₂, Sc₃Ge₃ at 1.5 Å, Sc₂ at 2.9 Å", "bare_work_function_eV": 2.44}, "film": {"formula": "Cu", "space_group": "Fm-3m", "lattice_lengths_A": [3.569, 3.569, 3.569], "face": "(111)", "cells_in_the_ending": 1, "outer_planes_before_relaxing": "Cu, Cu at 2.1 Å", "bare_work_function_eV": 4.71}, "fit": "9 cells of Cu(111) on 1 of Sc₅Ge₃(0001), with [1-10] along [11-20], in 54.4 Å² and 86 atoms; the film is strained by +4.7% and +4.7% in the plane and −3.1% along its normal", "values": {"work_of_separation_J_per_m2": 2.65, "shortest_distance_across_A": 2.39, "contact_potential_eV": 2.27}, "standard_errors": {}, "definitions": {"work_of_separation_J_per_m2": "The energy to part the interface into two relaxed slabs, with the film still strained.", "shortest_distance_across_A": "The shortest distance between an atom of the substrate and one of the film.", "contact_potential_eV": "The film's work function less the substrate's, on the bare faces that join."}, "search": ["the learned potential PET-MAD, with D3's dispersion, relaxed 32 placings of 3 pairs of endings, and has a work of separation of 2.88 J/m² for this one", "Sc₅Ge₃ ends, before relaxing and in one cell of its face, in Sc₂, Sc₃Ge₃ at 1.5 Å, Sc₂ at 2.9 Å"], "other_endings": ["in the same DFT with Sc₅Ge₃ ending in Sc₃Ge₃, Sc₂ at 1.5 Å, Sc₃Ge₃ at 2.9 Å, which ranks 0.10 J/m² behind: contact potential +0.50 eV and work of separation 2.54 J/m²", "in the same DFT with Sc₅Ge₃ ending in Sc, Sc₃Ge₃ at 1.5 Å, Sc₂ at 2.9 Å, which ranks 0.40 J/m² behind: contact potential +2.02 eV and work of separation 2.21 J/m²"], "bonding": "shortest distance across 2.39 Å (Cu–Ge, the film's atom first); contacts within 1.17 times their covalent radii and 0.7 Å of both atoms' shortest: Cu–Ge 5.5 per nm² at 2.39–2.40 Å, Cu–Sc 53.3 per nm² at 2.66–3.26 Å", "structure": {"cell_A": [[7.926, 0.0, 0.0], [-3.963, 6.864, 0.0], [0.0, 0.0, 34.56]], "symbols": "Sc Sc Sc Ge Ge Ge Sc Sc Sc Sc Sc Ge Ge Ge Sc Sc Sc Sc Sc Ge Ge Ge Sc Sc Sc Sc Sc Ge Ge Ge Sc Sc Cu Cu Cu Cu Cu Cu Cu Cu Cu Cu Cu Cu Cu Cu Cu Cu Cu Cu Cu Cu Cu Cu Cu Cu Cu Cu Cu Cu Cu Cu Cu Cu Cu Cu Cu Cu Cu Cu Cu Cu Cu Cu Cu Cu Cu Cu Cu Cu Cu Cu Cu Cu Cu Cu", "substrate_atoms": 32, "positions_from_the_learned_potential_A": [[-1.04, 1.81, 6.68], [-1.88, 6.86, 6.68], [2.92, 5.06, 6.69], [5.46, 4.27, 6.68], [4.93, 0.0, 6.69], [1.5, 2.59, 6.68], [3.96, 2.29, 7.87], [-0.0, 4.57, 7.87], [-2.99, 5.19, 9.49], [5.99, 0.0, 9.49], [0.97, 1.68, 9.48], [-1.55, 2.69, 9.47], [3.1, 0.0, 9.47], [2.41, 4.18, 9.47], [0.0, 4.58, 10.91], [3.96, 2.29, 10.91], [-0.95, 1.65, 12.4], [-2.06, 6.86, 12.39], [3.02, 5.22, 12.39], [-2.41, 4.17, 12.39], [0.86, 6.86, 12.39], [1.56, 2.69, 12.39], [3.95, 2.28, 13.85], [0.01, 4.58, 13.85], [4.91, 5.22, 15.4], [2.09, 6.85, 15.33], [0.94, 1.62, 15.33], [6.32, 2.78, 15.17], [-0.74, 6.86, 15.22], [2.35, 4.06, 15.23], [-0.04, 4.55, 16.98], [3.95, 2.3, 16.94], [2.58, 2.97, 27.88], [3.9, 3.74, 25.93], [2.58, 4.5, 23.95], [2.7, 3.06, 22.09], [3.52, 3.61, 19.89], [2.79, 4.73, 17.5], [5.22, 2.97, 27.88], [-1.38, 3.74, 25.93], [5.23, 4.5, 23.95], [5.25, 2.94, 21.78], [-0.92, 3.63, 19.89], [-2.69, 4.66, 18.34], [-0.06, 2.97, 27.88], [1.26, 3.74, 25.93], [-0.06, 4.5, 23.95], [-0.14, 3.01, 22.06], [1.36, 2.35, 20.37], [1.29, 4.47, 19.39], [3.9, 0.69, 27.88], [5.22, 1.45, 25.93], [3.91, 2.21, 23.95], [3.69, 0.77, 21.99], [5.16, 0.16, 20.33], [5.27, 2.27, 19.25], [6.55, 0.69, 27.88], [-0.06, 1.45, 25.93], [6.55, 2.21, 23.95], [6.65, 0.69, 22.03], [-0.59, 1.3, 19.71], [-1.16, 2.1, 17.4], [1.26, 0.69, 27.88], [2.58, 1.45, 25.93], [1.26, 2.21, 23.95], [1.22, 0.66, 22.06], [3.18, 1.28, 19.4], [1.29, 2.3, 18.01], [1.26, 5.26, 27.88], [2.58, 6.02, 25.93], [1.26, 6.79, 23.95], [1.27, 5.17, 21.88], [3.12, 5.85, 19.7], [1.33, 6.85, 17.99], [3.9, 5.26, 27.88], [-2.7, 6.02, 25.93], [3.91, 6.79, 23.95], [3.98, 5.25, 21.9], [-2.65, 6.68, 19.86], [3.94, 6.86, 17.56], [-1.38, 5.26, 27.88], [-0.06, 6.02, 25.93], [-1.38, 6.79, 23.95], [-1.38, 5.29, 21.82], [-0.58, 5.83, 19.36], [2.34, 0.01, 17.44]], "relaxed_positions_A": [[-1.04, 1.81, 6.68], [-1.88, 6.86, 6.68], [2.92, 5.06, 6.69], [5.46, 4.27, 6.68], [4.93, 0.0, 6.69], [1.5, 2.59, 6.68], [3.96, 2.29, 7.87], [-0.0, 4.57, 7.87], [-2.99, 5.19, 9.49], [5.99, 0.0, 9.49], [0.97, 1.68, 9.48], [-1.55, 2.69, 9.47], [3.1, 0.0, 9.47], [2.41, 4.18, 9.47], [0.0, 4.58, 10.91], [3.96, 2.29, 10.91], [-0.96, 1.66, 12.39], [-2.05, 6.86, 12.4], [3.01, 5.21, 12.4], [-2.4, 4.16, 12.4], [0.85, 6.87, 12.39], [1.56, 2.7, 12.39], [3.96, 2.28, 13.86], [0.0, 4.59, 13.87], [4.91, 5.22, 15.39], [2.08, 6.86, 15.33], [0.95, 1.65, 15.33], [6.31, 2.79, 15.22], [-0.74, 6.87, 15.26], [2.35, 4.07, 15.27], [-0.04, 4.56, 17.0], [3.95, 2.31, 16.98], [2.58, 2.97, 27.96], [3.9, 3.74, 26.0], [2.58, 4.5, 24.03], [2.69, 3.04, 22.16], [3.51, 3.6, 19.94], [2.8, 4.75, 17.52], [5.22, 2.97, 27.96], [-1.39, 3.74, 26.0], [5.22, 4.5, 24.03], [5.25, 2.94, 21.86], [-0.92, 3.63, 19.97], [-2.69, 4.65, 18.36], [-0.07, 2.97, 27.96], [1.26, 3.74, 26.0], [-0.06, 4.5, 24.03], [-0.12, 2.98, 22.13], [1.35, 2.37, 20.39], [1.28, 4.47, 19.4], [3.9, 0.69, 27.96], [5.22, 1.45, 26.0], [3.9, 2.21, 24.03], [3.74, 0.75, 22.07], [5.15, 0.15, 20.36], [5.27, 2.28, 19.29], [6.54, 0.69, 27.96], [-0.07, 1.45, 26.0], [6.54, 2.21, 24.03], [6.63, 0.65, 22.09], [-0.6, 1.28, 19.76], [-1.15, 2.07, 17.45], [1.26, 0.69, 27.96], [2.58, 1.45, 26.0], [1.26, 2.21, 24.03], [1.23, 0.68, 22.12], [3.17, 1.27, 19.46], [1.27, 2.26, 18.04], [1.26, 5.26, 27.96], [2.58, 6.02, 26.0], [1.26, 6.79, 24.03], [1.28, 5.19, 21.95], [3.12, 5.84, 19.75], [1.36, 6.84, 18.02], [3.9, 5.26, 27.96], [-2.71, 6.02, 26.0], [3.9, 6.79, 24.03], [3.99, 5.24, 21.95], [-2.65, 6.66, 19.92], [3.95, 6.85, 17.58], [-1.39, 5.26, 27.96], [-0.07, 6.02, 26.0], [-1.38, 6.79, 24.03], [-1.37, 5.28, 21.89], [-0.59, 5.81, 19.39], [2.33, 0.0, 17.49]], "largest_force_eV_per_A": 0.02}, "notes_on_the_results": {"known_limit": "Where a line on other endings gives only their values, their warnings weren't printed. Such an ending may have a field, charge in its bands, next to no gap or rearranged atoms, as about half of those in a test of junctions did. ", "warnings": ["The interface has rearranged, moving an atom of Cu in Cu by 1.9 Å. The work includes that, and another search could end elsewhere."]}, "run_times": ["structure search with the learned potential PET-MAD and D3 (86 atoms): 206 s on 16 vCPUs (AMD EPYC).", "r²SCAN+rVV10 relaxation of a slab in our DFT code, 7 runs (32 to 86 atoms): 26 to 360 s each on 16 vCPUs (AMD EPYC, Intel Xeon).", "r²SCAN+rVV10 single point of a slab in our DFT code, 7 runs (32 to 86 atoms): 36 to 408 s each on 16 vCPUs (AMD EPYC, Intel Xeon)."]}